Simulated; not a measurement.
{"formula": "Y3In5O12", "space_group": "Ia-3d", "property": "effective masses", "method": {"name": "r²SCAN without spin–orbit coupling or phonons, as the bare bands' conductivity masses, averaged over each edge's carriers at 300 K", "program": "The DFT code and BoltzTraP2 26.3.1", "known_error": "We have no test on bands as narrow as its holes', whose masses depend strongly on the functional, and whose real carriers often hop as small polarons, while in our tests the electrons' masses of 12 semiconductors were 8% off HSE06's."}, "notes": ["The distance to the next band is the least at one k-point, among the states within 0.1 eV of the edge.", "The remaining notes are on the crystal's structure and ground state.", "The gap of an oxide of Zn, Cd, In or tetravalent Sn in r²SCAN is often half the real one."], "structure": {"cell": {"a": 13.002}, "sites": [["Y", "24c", 0.125, 0, 0.25], ["In", "16a", 0, 0, 0], ["In", "24d", 0.375, 0, 0.25], ["O", "96h", 0.0208, 0.064, 0.6525]], "relaxed_in": "r²SCAN", "starting_structure": "a calculated one from the Alexandria database"}, "values": {"electron_mass_mₑ": 0.32, "electron_density_of_states_mass_mₑ": 0.31, "effective_density_of_conduction_states_at_300_K_per_cm3": 4.4e+18, "conduction_bottom_at": "Γ", "distance_to_the_next_conduction_band_eV": 1.92, "hole_mass_mₑ": 4.8, "hole_density_of_states_mass_mₑ": 10, "effective_density_of_valence_states_at_300_K_per_cm3": 8.4e+20, "valence_top_at": "Γ", "distance_to_the_next_valence_band_eV": 0.0}, "ground_state": {"method": "r²SCAN", "program": "dft", "energy_above_hull_meV_per_atom": 105, "magnetic_order": "none"}, "notes_on_the_results": {"notes": ["Three bands meet at the valence top, to within 5 meV."]}, "run_times": {"this_property": ["r²SCAN single point with band energies, 7 runs (80 atoms, 2×2×2 k-mesh): from 20 s (bands at 8 k-points) to 9.3 min (bands at 320 k-points) on 16 vCPUs, summing to 24 min.", "BoltzTraP2, band interpolation and Boltzmann transport (80 atoms, 15 bands, 202 irreducible k-points): 4 s on 4 vCPUs (AMD EPYC).", "Together these used 6.3 vCPU-hours."]}}